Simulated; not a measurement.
{"formula": "TaMoGaC", "space_group": "P-3m1", "property": "optical response and colour of a metal", "method": {"name": "r²SCAN", "program": "dft", "known_error": "In our tests on 21 metals, its reflectance near 633 nm missed the measured one by 4 percentage points in the median, but by 19 to 28 in copper, TiN and AuAl₂, and in an earlier test by 38 in VN."}, "notes": ["The spectrum is that of independent particles, without local fields or spin–orbit coupling. The free electrons' damping isn't calculated, but taken as 0.1 eV. The transitions between bands are smeared by 0.1 eV, and their lifetimes, which would smooth peaks and dips, are left out.", "A reflectance is a flat surface's at normal incidence, and the colour is that of its mirror reflection in daylight. They and ε are means over polarisations. The film is free-standing and has that mean ε, and the sunlight is AM1.5G. The sphere is far smaller than the wavelength, and a value for a range is a mean over photon energy. The dip is the lowest clear local minimum from 390 to 750 nm, and its place is only rough.", "The lowest plasmon is taken as the first energy at which ε₁ rises through zero with an ε₂ under 2, or under 5 if that zero is sharp. The strongest peak of energy loss can lie far higher. Over 8 eV ε₁ often grazes zero, so the plasmon can be many eV wide, and another zero could have counted. Its energy hasn't been tested against measurement."], "values": {"unscreened_plasma_energy_of_free_electrons_eV": 4.52, "least_unscreened_plasma_energy_over_polarisations_eV": 1.84, "polarisation_of_plasmon_and_onset": "across c", "lowest_plasmon_eV": 21.22, "interband_onset_eV": null, "reflectance_percent": {"450 nm": 47, "550 nm": 43, "633 nm": 51, "650 nm": 54}, "permittivity_at_633_nm": {"ε1": 0.05, "ε2": 15}, "dip_in_reflectance": {"wavelength_nm": 550, "reflectance_percent": 42}, "interband_ε2": {"0.5 eV": 47, "0.75 eV": 33, "1 eV": 27, "1.25 eV": 33, "1.5 eV": 25, "2 eV": 15, "3 eV": 20, "5 eV": 7.7}, "colour_CIELAB": {"L*": 73, "a*": 5, "b*": -2, "C*": 6}, "sunlight_absorbed_by_an_opaque_piece_percent": 44, "daylight_through_a_10_nm_film_percent": 30, "width_of_hyperbolic_range_eV": 0.0, "absorption_of_a_small_sphere_in_water_um2_per_um3": {"400 to 700 nm": 12, "700 to 1350 nm": 4.8}, "mean_interband_ε2_from_800_to_2500_nm": 32}, "structure": {"cell": {"a": 3.097, "c": 13.2}, "sites": [["Ta", "2d", "1/3", "2/3", 0.0933], ["Mo", "2d", "1/3", "2/3", 0.4136], ["Ga", "2d", "1/3", "2/3", 0.7423], ["C", "1a", 0, 0, 0], ["C", "1b", 0, 0, 0.5]], "relaxed_in": "r²SCAN", "starting_structure": "a calculated one from the Open Quantum Materials Database"}, "ground_state": {"method": "r²SCAN", "program": "dft", "energy_above_hull_meV_per_atom": 83, "magnetic_order": "none"}, "notes_on_the_results": {"notes": ["The free electrons' plasma energy is 4.52 eV (5.4 across c and 1.8 along c). The plasmon is given for light polarised across c, where the crystal conducts best. That polarisation's ε₁ first rises through zero at 1.10 eV, but with an ε₂ of 30 that is too damped to count as a plasmon. The lowest zero that is sharp, or has little loss, is the plasmon at 21.22 eV.", "Up to 8 eV, the mean ε₂ of the transitions between bands has local peaks of 20 at 3.0 eV and 14 at 6.0 eV. For light polarised across c, the ε₂ of the transitions between bands is already over 1 at 0.3 eV, the lowest energy that is looked at, so no onset is given. A clear window, in which it stays under 1 just above the plasmon, is looked for only where the plasmon lies under 5 eV.", "At 633 nm, by axis, ε is −2.9 + 14i across c and 5.9 + 18i along c. Depending on the polarisation, it reflects 52% across c and 48% along c, a contrast of 4 points.", "Between 0.5 and 5 eV, a small sphere of it in water absorbs with its most prominent peak at 4.81 eV, where its cross-section for each volume is 54 μm² per μm³ and ε is −0.64 + 8.5i for the polarisation that absorbs most. The sphere's plasmon needs ε₁ near −3.5 and a small ε₂.", "From 1.23 eV to 2.08 eV, ε₁ is negative for one polarisation and positive for another, and that is the widest of several such stretches. But to count as hyperbolic it has to be larger in size than ε₂ in both, and no such range is 0.05 eV wide. Within that stretch it comes nearest at 1.52 eV, where ε is −8.1 + 26i across c and 11 + 23i along c."]}, "run_times": {"this_property": ["r²SCAN single point with independent-particle optics (8 atoms, 784 k-points, 101 bands, k·p interpolation between the k-points): 57 s on 4 vCPUs (AMD EPYC)."]}}